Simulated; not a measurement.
{"film": "amorphous In–Ga–Zn oxide (In:Ga:Zn = 1:4:1)", "defect": "one added F", "series": "Added F atoms in amorphous In–Ga–Zn oxide (In:Ga:Zn = 1:4:1), from site to site", "method": "Plane-wave PAW DFT in our DFT code, at the one k-point (¼, ¼, ¼) and at the film's own fixed lattice. r²SCAN found the structures, with the middle of a smooth cutoff at 330 eV in the searches and then at 540 eV. HSE06, DD-PBE0 and HISS are single points at those structures, at 510 eV. DD-PBE0 has 1/ε∞ = 0.294 of exact exchange, by the film's calculated ε∞, and HISS is a double range-separated hybrid. An even number of electrons was relaxed without spin, and then tested for a lower magnetic state in r²SCAN, but not in the hybrids. \"HSE06, relaxed\" is no single point, but has each structure converged again in HSE06. At each charge DFT relaxed starting structures about the site. Where a first round of those gave a form of the wanted sort, with an even number of electrons, a learned potential proposed more. The lowest form of that sort was taken, which needn't be the lowest in the cell. Where hops were searched, it then settled, step by step, into any lower minimum that it reaches with its charge kept, either over less than 0.2 eV or, if that minimum is no hop away, by a way no higher than its lowest hop. The film wasn't annealed about it. Only the ion F⁻ was searched, between the film's atoms or in the place of an O that it pushes out. The first starts lay within about 3.5 Å of the chosen O, and were followed wherever they relaxed to. A formation energy has the Fermi level at the same method's conduction edge, counts F from ½F₂ at rest, and has Kumagai and Oba's correction for a charge's images. The edges are from a 2×2×2 mesh through Γ. Electrons that spread over more than a quarter of the atoms are the band's, and give no value. Atoms' charges and spins, lengths and harmonic wavenumbers are r²SCAN's, the last with all but the defect's own atoms held. A free energy adds the ideal gases, those atoms' modes and an O₂'s spin states, less the chosen O's three modes for each O of the film that those atoms include or replace, and no other change in the film's vibrations or edges. To see whether the glass itself had relaxed, each of r²SCAN's forms was undone and relaxed, which can miss a gain. A form one hop away wasn't, and may include one. It's the end of a hop that was recorded, and others may end lower. In, Ga and Zn count as bonded to O, F or N within 2.65, 2.35 and 2.5 Å, and to Cl within 0.35 more. Two anions are bonded within 2.1 Å, or 2.3 with Cl. A metal's count of O leaves out an added O₂. Its bond to O is broken or made if it passes that length by 0.15 Å on both sides. Coordinates are in Å from the middle of the defect's anions, or from the O that has most of a lone hole, as are a form's distances to the chosen site and to other forms. The film's change leaves out any atom that is added or taken out, with its bonds.", "film's_making": "The film is modelled by 8 cubic, periodic and stoichiometric cells of 174 atoms, with no surface and no hydrogen of their own. A learned potential cooled each from a melt, at 10 K/ps from 1,900 to 700 K, at no pressure. r²SCAN relaxed the cells to zero pressure, though a cube keeps a shear stress of about 1 GPa, and aged them: it put a vacancy (neutral, and +2) or a proton at each O, or a hydride beside each metal atom, relaxed, undid that and relaxed again, and kept any form that was over 0.04 eV lower with no O–O or metal–metal bond. A wider search can still find lower ones. A sputtered or ALD film isn't made so, and its structure may differ.", "known_errors": "At 30 sites of ten such defects in three compositions, r²SCAN's search was repeated with up to twice the starts and other random shakes. Of their 55 forms, 51 kept their energy within 0.05 eV. The other four differed by 0.3 to 0.5 eV (20 to 35% of r²SCAN's mean gap), two each way, so a search can miss a lower form. In cells four times as large, relaxed again in r²SCAN at the lower cutoff and with no new search, 55 formation energies moved by 0.13 eV, and 39 levels by 0.12 (root mean squares; both about 9% of that gap). Those of charged added O, of two holes and of two trapped electrons moved by up to 0.5. At the same structures, 16 r²SCAN levels differed in VASP by 0.04 eV, and 47 formation energies by 0.08 (root mean squares; 3 and 6% of that gap).", "lab_check": "No energy or level of this defect in an amorphous film was compared with a measurement, so those and their trends with composition are unchecked. In crystals, the enthalpies of making ZnF₂ and GaF₃ from their metals' oxides and F₂, with O₂ given off, were compared with measured ones, at 298 K and with r²SCAN's harmonic modes. HSE06's were 2.5% off (0.05 eV for each F; a root mean square), within our bar of 0.2 eV, r²SCAN's and DD-PBE0's 3%, and HISS's 6%. HSE06's gap of amorphous InGaZnO₄ is 21% under measured ones, and DD-PBE0's and HISS's are 8 to 9% over.", "cell": {"atoms": "In12 Ga48 Zn12 O102", "side_Å": 12.86, "film's_density_g/cm³": 5.53}, "site": "cell 5, site 133, an O that was chosen at random, apart from its cell's others", "cell's_gap_eV": {"r²SCAN": 1.69, "HSE06": 2.87, "DD-PBE0": 4.02, "HISS": 3.81, "HSE06, relaxed": 2.9}, "calculated_static_permittivity_in_the_correction": 11.9, "charges": [{"charge": "−1", "starting_structures": "45", "it_is": "a fluoride ion", "its_anions": [{"atom": "F", "its_metals_(and_how_many_O_each_has)": "Ga at 2.06 Å (4 O), In at 2.14 Å (5 O)", "Bader_charge_e": -0.79}], "from_the_chosen_site_Å": 5.8, "film's_change": {"furthest_move": "O by 0.29 Å"}, "atoms_within_3.5_Å_xyz": "F 0.00 0.00 0.00; Ga 1.71 -1.15 0.00; In -1.36 -1.63 0.32; O 0.51 -2.53 -0.24; O 2.08 0.00 -1.55; O 1.87 -0.56 1.77; O 0.33 2.19 1.62; O -2.25 -0.10 1.60; O -1.42 -1.81 -1.95; Ga 1.88 1.26 2.03; Ga 2.49 1.69 -1.06; O -2.38 0.97 -2.09; In -1.32 1.44 2.73; Ga 0.16 3.46 0.29; O 1.25 3.03 -1.19", "its_own_atoms'_wavenumbers_cm⁻¹": [362, 306, 213], "formation_energy_eV": {"r²SCAN": -3.32, "HSE06": -3.32, "DD-PBE0": -3.87, "HISS": -3.98, "HSE06, relaxed": -3.34}, "of_which_the_images'_correction_in_r²SCAN_eV": 0.12, "to_add_for_a_free_energy_eV": {"against": "1 bar of F₂", "100 °C": 0.33, "250 °C": 0.45}}], "note_on_the_runs": "A run of rough relaxations has up to four, with the time of all and the steps of the longest.", "run_times": ["rough r²SCAN relaxations of a search, in our DFT code, 14 runs (174 to 175 atoms): 72 to 1,968 s each on 4 vCPUs (AMD EPYC, Intel Xeon).", "relaxations with a learned potential, and not DFT (175 atoms): 6 s on one shared H100.", "r²SCAN relaxation and single point, in our DFT code, 2 runs (174 to 175 atoms): 215 to 364 s each on 8 vCPUs (AMD EPYC, Intel Xeon).", "single points in HSE06, DD-PBE0, HISS, with the search for lower states, in our DFT code, 2 runs (174 to 175 atoms): 41 to 43 s each on one H100.", "HSE06 relaxation and single point, in our DFT code, 2 runs (174 to 175 atoms): 22 to 23 s each on one H100.", "r²SCAN force constants by finite differences, in our DFT code, 2 runs (174 to 175 atoms): 249 to 1,084 s each on 8 vCPUs (AMD EPYC, Intel Xeon).", "the molecule F₂ in each method, with its modes, in our DFT code (2 atoms): 341 s on 8 vCPUs (Intel Xeon).", "single points in r²SCAN, HSE06, DD-PBE0, HISS, with the search for lower states, in our DFT code (174 atoms): 129 s on one H100.", "single points in HSE06, with the search for lower states, in our DFT code (174 atoms): 39 s on one H100."]}